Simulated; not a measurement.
{"formula": "K6Yb3P5S20", "space_group": "C2/c", "property": "a calculation that gave no result", "of": "relaxed structure and ground state", "method": {"name": "r²SCAN-L", "program": "VASP 6.6.1", "in_general": "The crystal is relaxed with density functional theory in VASP, a plane-wave PAW code, using r²SCAN-L, a meta-GGA functional that takes the density's Laplacian in place of the orbitals' kinetic energy, with spin. DFT starts from a learned potential's guess (PET-MAD or PET-OMat) where that lies near the starting structure, and from the starting structure too where the guess goes far. A few collinear magnetic orders are tried wherever a moment survives, and the relaxation keeps the starting symmetry unless such an order lowers it. All this is at 0 K, for perfectly ordered crystals, without zero-point energy, spin–orbit coupling, a Hubbard U or long-range dispersion forces. VASP gives the energies, forces and stresses, and our own optimiser moves the atoms and the cell, with the stress corrected for the finite cutoff. With moments it converges badly in VASP at these settings. In our tests on 16 small magnets a tenth of its runs failed, and only four crystals had a result after four or more hours on 16 CPUs. Four elements that it doesn't take here converged in it to energies that seem too low by over 0.1 eV per atom, and a compound could do the same."}, "notes": ["Its times may leave out other runs that it had begun."], "structure": {"relaxed_in": null, "starting_structure": "a measured one from the Crystallography Open Database", "before_relaxation": {"space_group": "C2/c", "cell": {"a": 27.12, "b": 12.551, "c": 25.193, "beta": 118.94}, "sites": [["K", "8f", 0.0308, 0.1786, 0.0217], ["K", "8f", 0.0686, 0.2107, 0.2303], ["K", "8f", 0.0722, 0.2054, 0.732], ["K", "8f", 0.1682, 0.3326, 0.577], ["K", "8f", 0.1779, 0.4018, 0.3624], ["K", "8f", 0.2178, 0.2899, 0.0736], ["Yb", "8f", 0.0141, 0.4903, 0.8775], ["Yb", "8f", 0.125, 0.0062, 0.4374], ["Yb", "8f", 0.2327, 0.0302, 0.2434], ["P", "8f", 0.0674, 0.2624, 0.4078], ["P", "8f", 0.0831, 0.2621, 0.9056], ["P", "8f", 0.1267, 0.4623, 0.69], ["P", "8f", 0.1697, 0.0006, 0.5947], ["P", "8f", 0.1773, 0.0278, 0.3362], ["S", "8f", 0.021, 0.1267, 0.3848], ["S", "8f", 0.0341, 0.1338, 0.8969], ["S", "8f", 0.0454, 0.356, 0.4604], ["S", "8f", 0.0503, 0.3509, 0.332], ["S", "8f", 0.0505, 0.3483, 0.8263], ["S", "8f", 0.0679, 0.3733, 0.6204], ["S", "8f", 0.0821, 0.4445, 0.2177], ["S", "8f", 0.0863, 0.3658, 0.9706], ["S", "8f", 0.0935, 0.0479, 0.5278], ["S", "8f", 0.0951, 0.0302, 0.3158], ["S", "8f", 0.1503, 0.2248, 0.4515], ["S", "8f", 0.1599, 0.2024, 0.9277], ["S", "8f", 0.163, 0.1311, 0.1393], ["S", "8f", 0.1736, 0.4496, 0.1634], ["S", "8f", 0.1819, 0.3695, 0.7601], ["S", "8f", 0.1911, 0.1003, 0.7954], ["S", "8f", 0.1958, 0.1628, 0.3013], ["S", "8f", 0.2087, 0.1166, 0.6585], ["S", "8f", 0.2154, 0.0325, 0.0523], ["S", "8f", 0.2264, 0.0249, 0.4279]]}}, "notes_on_the_results": {"notes": ["It was stopped before it finished."]}, "run_times": {"this_calculation": ["The learned potential PET-MAD, first guess at the structure, which DFT may not use (136 atoms): 44 s on 4 vCPUs (AMD EPYC).", "VASP, r²SCAN-L single point, unfinished, 2 runs (136 atoms, 3 k-points, spin-polarised, light settings): 10 h each on 32 vCPUs (AMD EPYC).", "Together these used 640 vCPU-hours."]}}